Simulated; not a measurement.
{"what": "The passage of one Si atom through monolayer h-BN with a four-atom hole (one N and its three neighbours) whose 6 rim atoms are replaced by O.", "series": ["Non-metal atoms through monolayer h-BN with a four-atom hole (one N and its three neighbours) whose 6 rim atoms are replaced by O (the atom changes)", "Si atoms through openings in monolayer h-BN (the opening changes)"], "method": "Plane-wave PAW DFT in VASP 6.6.1, with Gaussian smearing of 0.01 eV, and a correction of the energy for the cell's dipole. Structures, and every value that names no other method, are from r²SCAN+rVV10 on Γ alone, at its own lattice constant. Structures, paths and vibrations are on quicker settings (450 eV, coarser grids and softer datasets), and the values under energies are single points at 500 eV. At each minimum and top the next lower total moment was tried too. So was the next higher, if the free guest and the empty sheet have that much, if moments were opposed, or if the gap for turning a spin was under 1.2 eV. Where a low-lying state had two or more unpaired electrons on separate atoms, one start with those opposed was tried as well. The values of HSE06+D3(BJ), rev-vdW-DF2, RPBE+D3(0) are single points at those structures, from r²SCAN+rVV10's lowest spin state and any of another total within 0.4 eV, and not their own minima or saddles. D3 is added by the library dftd3, with no three-body term. The periodic cell is neutral, with one guest, and the sheet free-standing, with no substrate or field. Spin is collinear, with no spin–orbit coupling. Energies are static, with no zero-point or thermal terms, except where they say so.", "search": "The learned potential PET-MAD-S 1.6 proposed the structures: it dropped the atom on up to ten spots of each face (or of one, where they're alike) and put it at 16 random places in the sheet, all within 3.1 Å of the defect's middle, and relaxed 1 way through, of which 1 had its minima relaxed in DFT. The minima and tops given here were then relaxed in r²SCAN+rVV10, with every atom free and the cell fixed, by our own optimiser. A hop's images were roughly relaxed across it, each with a spring to its proposed place, and its saddle was then converged with no spring. A saddle's order was tested only in the guest's own vibrations. The atom was also dropped into the widest channel in r²SCAN+rVV10 itself, and straight over the potential's best landing if that lay within the sheet and no other drop had reached it. The potential disfavours an unbonded atom, so DFT also followed the way straight through the widest channel. The path is the lowest over all those hops, which may be joined through copies by symmetry. Hops that looked far lower than the highest weren't climbed. No path was tried on which the atom stays behind in place of one of the sheet's, or carries one away, so a lower route may exist.", "lab_check": "This kind missed its only measured barrier: r²SCAN+rVV10 gives 4.2 eV for H through flat graphene, four times the 1.0 eV that one lab infers for it (Sun et al., arXiv:1912.09220), perhaps of another process. H's binding to graphene is within 3% of a value inferred from its lifetime on graphite, and Si's bond in graphene's vacancy within 4% of its imaged length. Six of seven observed sites or moments are right. The exception is H on h-BN, which is seen on B in a thin film, and here rests unbonded. Nothing is checked for the chalcogenides, or for a barrier at a defect.", "known_errors": "The search can miss a lower path or minimum. Two random cases that were searched again, harder and from another seed, gave the same within 1 meV, which is too few to say how often. The cell's size is still untested for atoms. The other functionals are at the main one's lattice constant, so part of their spread is strain. In graphene and h-BN, RPBE gains about 0.8 eV for each Å by which the sheet's bonds lengthen in all, which can be most of a low barrier, and rev-vdW-DF2 a third of that. ", "definitions": "A minimum counts if the guest has pulled none of the sheet's atoms from its place and lies within 3.9 Å of the defect's axis, or else only where no other was found. A landing is the lowest such one that an atom dropped from that side relaxed into, which can lie within the sheet, or any lower one on the paths at over 0.5 Å from the middle on that side, if the way from there has the same top. A barrier is the path's top over that landing, so it leaves out the energy to get away again afterwards. The binding energy is the free atom's and the empty sheet's, less that of the deepest minimum that counts, which needn't lie on the path. A height is over the sheet's middle plane, as that lies about the atom. ", "empty_sheet": {"cell": "B33O6N29", "lattice_constant_A": 2.498, "faces_are_alike": true, "widest_straight_channel_radius_to_the_nuclei_A": 2.55, "buckling_A": 0.01, "cell_moment_muB": 0, "gap_between_the_cells_levels_at_Γ_eV": {"r²SCAN+rVV10": 5.37, "HSE06+D3(BJ)": 5.85}, "about": "It was relaxed from the lowest form that an earlier search, in our DFT code, had found from starts near the plain cut. One whose atoms have hopped to other sites could be lower.", "largest_move_as_the_opening_relaxed_A": 0.1}, "free_atom_moment_muB": {"r²SCAN+rVV10": 2.0, "HSE06+D3(BJ)": 2.0, "rev-vdW-DF2": 2.0, "RPBE+D3(0)": 2.0}, "outcome": "There is no barrier to give, as no path gave a reliable top.", "energies": {"binding_energy_eV": {"r²SCAN+rVV10": 0.59, "HSE06+D3(BJ)": 0.57, "rev-vdW-DF2": 0.83, "RPBE+D3(0)": 0.58}, "deepest_minimum_over_an_adatom_on_the_perfect_sheet_eV": {"r²SCAN+rVV10": 0.16, "HSE06+D3(BJ)": 0.21, "rev-vdW-DF2": -0.06, "RPBE+D3(0)": 0.07}}, "agreement": {"binding_energy": "The 4 functionals span 0.26 eV (44% of r²SCAN+rVV10's value), and agree on the sign."}, "landing_from_above": {"height_A": 1.31, "nearest_neighbours_A": {"O": [1.88, 2.08], "B": [2.06]}, "moment_in_the_guest's_paw_sphere_muB": 0.0, "guest_bader_charge_e": 0.99, "largest_move_of_a_sheet_atom_A": 0.54, "cell_moment_muB": 0, "gap_between_the_cells_levels_at_Γ_eV": {"r²SCAN+rVV10": 2.49, "HSE06+D3(BJ)": 3.2}}, "held_in_the_widest_channel": {"about": "In r²SCAN+rVV10 on the quicker settings, with the atom held at the height at which that is narrowest, and all else roughly relaxed on a spring. It needn't be a minimum or a saddle.", "over_the_free_atom_eV": 0.38}, "structures": {"about": "Cartesian positions in Å, from r²SCAN+rVV10, of the guest and then of 24 of the sheet's atoms about its way.", "cell": [[14.99, 0.0, 0.0], [-7.495, 12.982, 0.0], [0.0, 0.0, 14.0]], "empty": ["B -2.44 2.88 0.00", "O -1.20 2.25 0.00", "N -2.49 4.33 0.00", "B 1.27 -3.55 0.00", "O 1.35 -2.17 0.00", "O 2.55 -0.08 0.00", "B 0.00 2.92 0.00", "O 1.20 2.25 0.00", "B -1.25 5.06 0.00", "N 0.00 4.36 0.00", "B 2.53 -1.46 0.00", "B 3.71 0.67 0.00", "B 2.44 2.88 0.00", "N 3.69 2.13 0.00", "B 1.25 5.06 0.00", "N 2.49 4.33 0.00", "N -4.99 -0.01 0.00", "N -3.77 -2.18 0.00", "B -3.71 0.67 0.00", "O -2.55 -0.08 0.00", "N -3.69 2.13 0.00", "B -1.27 -3.55 0.00", "B -2.53 -1.46 0.00", "O -1.35 -2.17 0.00"], "landing_from_above": ["Si -1.28 1.32 1.30", "B -2.46 2.78 0.44", "O -1.12 2.18 -0.37", "N -2.48 4.28 0.34", "B 1.28 -3.55 0.09", "O 1.35 -2.17 0.00", "O 2.55 -0.08 -0.14", "B 0.06 2.93 -0.35", "O 1.25 2.29 -0.54", "B -1.26 5.02 0.15", "N 0.01 4.33 -0.06", "B 2.53 -1.46 -0.05", "B 3.71 0.67 -0.19", "B 2.47 2.90 -0.33", "N 3.70 2.13 -0.25", "B 1.26 5.06 -0.08", "N 2.50 4.34 -0.18", "N -5.02 -0.01 -0.07", "N -3.77 -2.15 0.11", "B -3.80 0.72 0.07", "O -2.59 -0.02 0.38", "N -3.75 2.12 0.00", "B -1.27 -3.53 0.20", "B -2.53 -1.45 0.28", "O -1.36 -2.14 0.33"]}, "run_times": ["r²SCAN+rVV10 relaxations of the perfect sheet's unit in VASP, at eight lattice constants (2 atoms): 412 s on 8 vCPUs (AMD EPYC).", "r²SCAN+rVV10 relaxation in VASP, with any trials of other spin states, 11 runs (68 to 69 atoms): 237 to 7,540 s each on 16 vCPUs (AMD EPYC, Intel Xeon).", "a search for resting places and paths, by the learned potential PET-MAD-S 1.6 (69 atoms): 117 s on 8 vCPUs (AMD EPYC).", "r²SCAN+rVV10 relaxation of one image across its path, in VASP, 30 runs (69 atoms): 730 to 16,037 s each on 16 vCPUs (AMD EPYC, Intel Xeon).", "r²SCAN+rVV10 search for the lowest crossing of two spin states, in VASP, 5 runs (69 atoms): 3,714 to 14,687 s each on 16 vCPUs (AMD EPYC, Intel Xeon).", "r²SCAN+rVV10 search for a saddle in VASP, with the guest's vibrations and any trials of other spin states there (69 atoms): 3,676 s on 16 vCPUs (AMD EPYC).", "single points in VASP, with any trials of other spin states, by r²SCAN+rVV10, rev-vdW-DF2, RPBE+D3(0), 4 runs (68 to 69 atoms): 531 to 1,875 s each on 16 vCPUs (AMD EPYC, Intel Xeon).", "single points in VASP, with any trials of other spin states, by r²SCAN+rVV10, HSE06+D3(BJ), 4 runs (68 to 69 atoms): 227 to 894 s each on 32 vCPUs (AMD EPYC, Intel Xeon).", "single points in VASP, with any trials of other spin states, by r²SCAN+rVV10 (68 atoms): 198 s on 16 vCPUs (AMD EPYC).", "single points in VASP, with any trials of other spin states, by r²SCAN+rVV10, rev-vdW-DF2, RPBE+D3(0) (1 atoms): 586 s on 8 vCPUs (AMD EPYC).", "single points in VASP, with any trials of other spin states, by r²SCAN+rVV10, HSE06+D3(BJ) (1 atoms): 366 s on 8 vCPUs (AMD EPYC).", "single points in VASP, with any trials of other spin states, by r²SCAN+rVV10 (1 atoms): 328 s on 8 vCPUs (AMD EPYC)."]}